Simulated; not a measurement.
{"material": "LaS on Si(111)", "family": "metallic compounds on silicon and germanium", "design": {"semiconductor": "Si", "face": "(111)", "contact": "LaS"}, "name": "LaS on Si(111)", "semiconductor": "Si", "semiconductor_face": "(111)", "contact": "LaS", "contact_structure": "relaxed from COD 1539531", "contact_space_group": "Fm-3m", "spin": "none, so any magnetic order is left out", "terminating_element": null, "segregated_element": null, "method": "Periodic cells of alternating semiconductor and contact, each with two interfaces and its own orientation of the contact, which takes the strain. The learned potential PET-MAD chose each cell's endings and arrangement. Our DFT code then relaxed all but the semiconductor's middle in r²SCAN (with that build's own PAW datasets, at 480 eV). That build's own runs of the bulk crystals set its energies and levels against tables of the crystals' lattices, energies of formation and HSE06 band edges. Those tables and the comparison with measurements were made beforehand, with older builds of our DFT code. The potential searched the cell twice, on slabs with 6 and with 12 Å of the contact, and the first structure was kept unless the second was over 0.02 J/m² lower by that potential. A barrier joins r²SCAN's Fermi level to the bulk's HSE06 band edges through the electrostatic potential in that middle, with spin–orbit coupling in the valence edge. It and the interface energy are means of the cell's two interfaces. The interface energy is against the bulk semiconductor and the strained contact, whose strain energy is the learned potential's, at the chemical potentials given, which are in the middle of any range that is left free, and against the pure element for any added atoms. That with no reservoir has each cell at the potentials that favour it least, of those that the two crystals allow. A relaxation has settled once its forces are under 0.12 eV/Å and the next step promises under 0.03 eV, or once they are under 0.35 eV/Å and two steps have gained under 0.03 eV.", "check_against_measurements": {"summary": "This method failed its comparison with measurements on such contacts. Against published barriers of 12 compound contacts on Si and Ge, half of them sputtered nitrides and most with one reading, it was 0.30 eV off (root mean square). The difference between two contacts was 0.36 eV off, which is worse than the 0.26 eV of predicting none, and had the right sign in only 7 of 18 pairs that differ by 0.2 eV or more. Three of the nitrides, including the worst miss, had an amorphous layer at the interface, which the calculation lacks, but it fails without them too. SiGe and interface energies are unchecked. So these values are this method's, and aren't known to be a real contact's.", "properties": {}}, "notes": ["with one cell, the barrier is that of the arrangement found, and another search could give a different one", "every interface is clean and at 0 K; the search lets the outer 3 to 4 Å of each crystal mix, which for a reactive metal can take up most or all of the contact, as that may be only 11 Å thick", "the search is short and can miss the lowest arrangement, and the barriers have no image lowering or band bending", "the k-mesh is shifted to leave out the zone's centre, so states at a band's very edge aren't sampled; a negative barrier means that the Fermi level lies in the band, and its size is rough", "VASP supplied the band edges' small steps from the k-mesh to the true extrema, and the spin–orbit shift"], "electron_barrier_eV": 0.49, "hole_barrier_eV": 0.63, "hse06_band_gap_eV": 1.12, "interface_energy_J_per_m2": 0.86, "interface_energy_with_no_reservoir_J_per_m2": 1.24, "values_are": "means over the cells", "cells_without_a_result": 0, "barrier_standard_error_eV": 0.14, "barrier_standard_error_is": "from the 0.14 eV by which such a contact's cells usually scatter", "chemical_potentials_against_the_elements_eV": {"Si": 0.0, "La": -2.44, "S": -2.44}, "cells": [{"contact_face": "(111)", "contact_strains_percent": [6.7, 6.7], "area_angstrom2": 51.3, "formula": "La14S15Si64", "electron_barrier_eV": 0.49, "hole_barrier_eV": 0.63, "interface_energy_J_per_m2": 0.86, "k_mesh": [4, 4, 1], "largest_force_eV_per_angstrom": 0.106, "relaxation_settled": true, "thickest_mixed_layer_angstrom": 0.0, "contact_atoms": 29, "contact_atoms_over_3.6_angstrom_from_the_semiconductors": 23, "structure_from_the_learned_potential": {"lattice_angstrom": [[7.693, -0.0, 0.0], [-3.846, 6.662, 0.0], [1.904, 1.112, 43.738]], "species": ["S", "S", "S", "La", "S", "S", "S", "La", "La", "La", "Si", "Si", "Si", "Si", "Si", "Si", "Si", "Si", "Si", "Si", "Si", "Si", "Si", "Si", "Si", "Si", "Si", "Si", "Si", "Si", "Si", "Si", "Si", "Si", "Si", "Si", "Si", "Si", "Si", "Si", "Si", "Si", "Si", "Si", "Si", "Si", "Si", "Si", "Si", "Si", "Si", "Si", "Si", "Si", "Si", "Si", "Si", "Si", "Si", "Si", "Si", "Si", "Si", "Si", "Si", "Si", "Si", "Si", "Si", "Si", "Si", "Si", "Si", "Si", "La", "La", "La", "S", "S", "S", "La", "S", "S", "S", "La", "La", "La", "S", "S", "S", "La", "La", "La"], "cartesian_positions_angstrom": [[3.138, 5.707, -18.768], [-0.726, 3.204, -18.769], [3.376, 1.11, -18.766], [5.775, 1.123, -17.029], [0.404, 1.179, -15.188], [4.567, 3.097, -15.182], [0.827, 5.742, -15.184], [-1.91, 5.564, -14.708], [1.933, 3.34, -13.789], [5.78, 1.119, -13.219], [-1.918, 5.554, -11.597], [0.059, 2.318, -11.419], [1.985, 5.469, -11.42], [3.75, 2.217, -11.418], [-0.004, 6.61, -10.656], [0.057, 0.023, -10.655], [5.736, 3.368, -10.657], [1.935, 3.336, -10.447], [0.015, 6.657, -8.282], [0.007, 0.014, -8.282], [5.766, 3.329, -8.282], [1.93, 3.334, -8.134], [5.775, 1.112, -7.48], [3.871, 4.463, -7.458], [-0.02, 4.45, -7.459], [1.936, 1.087, -7.459], [1.923, 1.11, -5.104], [-0.0, 4.442, -5.104], [5.77, 1.11, -5.104], [3.846, 4.442, -5.104], [3.846, 2.221, -4.318], [1.923, 5.552, -4.318], [-0.0, 2.221, -4.318], [-1.923, 5.552, -4.318], [3.846, 2.221, -1.963], [1.923, 5.552, -1.963], [-0.0, 2.221, -1.963], [-1.923, 5.552, -1.963], [-1.923, 3.331, -1.178], [-3.846, 6.662, -1.178], [1.923, 3.331, -1.178], [0.0, 6.662, -1.178], [-1.923, 3.331, 1.178], [-3.846, 6.662, 1.178], [1.923, 3.331, 1.178], [0.0, 6.662, 1.178], [0.0, 4.442, 1.963], [1.923, 1.11, 1.963], [3.846, 4.442, 1.963], [5.77, 1.11, 1.963], [0.0, 4.442, 4.318], [1.923, 1.11, 4.318], [3.846, 4.442, 4.318], [5.77, 1.11, 4.318], [1.923, 5.552, 5.104], [3.846, 2.221, 5.104], [-1.923, 5.552, 5.104], [0.0, 2.221, 5.104], [3.832, 2.246, 7.459], [1.943, 5.544, 7.459], [-1.948, 5.53, 7.459], [-0.006, 2.219, 7.478], [-0.007, 6.661, 8.132], [5.762, 3.316, 8.282], [1.906, 3.336, 8.281], [-3.842, 6.664, 8.282], [-0.013, 6.66, 10.447], [5.707, 3.306, 10.657], [1.917, 3.382, 10.655], [-3.818, 6.623, 10.657], [-0.072, 4.528, 11.419], [2.014, 1.111, 11.416], [5.709, 1.011, 11.42], [3.833, 4.435, 11.592], [-0.012, 2.218, 13.218], [-0.013, 6.665, 13.786], [3.835, 4.448, 14.698], [5.365, 2.164, 15.181], [1.198, 0.248, 15.185], [1.094, 4.256, 15.184], [-0.015, 2.229, 17.029], [6.484, 0.14, 18.764], [-1.226, 4.303, 18.767], [2.39, 2.239, 18.766], [1.307, 4.525, 20.196], [-2.534, 6.601, 20.198], [5.03, 2.222, 20.198], [-0.014, 2.226, 21.872], [3.832, 4.451, 21.868], [-0.016, 6.671, 21.875], [2.515, 6.598, 23.537], [2.635, 2.235, 23.538], [-1.343, 4.522, 23.537]]}, "structure_relaxed_in_r2scan": {"lattice_angstrom": [[7.693, 0.0, 0.0], [-3.846, 6.662, 0.0], [1.886, 1.087, 43.331]], "species": ["S", "S", "S", "La", "S", "S", "S", "La", "La", "La", "Si", "Si", "Si", "Si", "Si", "Si", "Si", "Si", "Si", "Si", "Si", "Si", "Si", "Si", "Si", "Si", "Si", "Si", "Si", "Si", "Si", "Si", "Si", "Si", "Si", "Si", "Si", "Si", "Si", "Si", "Si", "Si", "Si", "Si", "Si", "Si", "Si", "Si", "Si", "Si", "Si", "Si", "Si", "Si", "Si", "Si", "Si", "Si", "Si", "Si", "Si", "Si", "Si", "Si", "Si", "Si", "Si", "Si", "Si", "Si", "Si", "Si", "Si", "Si", "La", "La", "La", "S", "S", "S", "La", "S", "S", "S", "La", "La", "La", "S", "S", "S", "La", "La", "La"], "cartesian_positions_angstrom": [[3.214, 5.684, -18.526], [-0.727, 3.247, -18.528], [3.333, 1.098, -18.53], [5.772, 1.098, -16.991], [0.383, 1.207, -15.112], [4.537, 3.049, -15.11], [0.857, 5.727, -15.116], [-1.925, 5.546, -15.01], [1.927, 3.332, -13.793], [5.782, 1.111, -13.179], [-1.905, 5.535, -11.687], [0.061, 2.285, -11.378], [1.982, 5.464, -11.389], [3.754, 2.22, -11.373], [-0.026, 6.599, -10.661], [0.088, -0.018, -10.656], [5.743, 3.379, -10.656], [1.925, 3.329, -10.431], [0.012, 6.649, -8.291], [0.016, 0.003, -8.287], [5.763, 3.326, -8.287], [1.925, 3.332, -8.116], [5.776, 1.105, -7.49], [3.87, 4.457, -7.455], [-0.028, 4.448, -7.455], [1.938, 1.083, -7.457], [1.923, 1.11, -5.104], [0.0, 4.442, -5.104], [5.77, 1.11, -5.104], [3.846, 4.442, -5.104], [3.846, 2.221, -4.318], [1.923, 5.552, -4.318], [0.0, 2.221, -4.318], [-1.923, 5.552, -4.318], [3.846, 2.221, -1.963], [1.923, 5.552, -1.963], [0.0, 2.221, -1.963], [-1.923, 5.552, -1.963], [-1.923, 3.331, -1.178], [-3.846, 6.662, -1.178], [1.923, 3.331, -1.178], [0.0, 6.662, -1.178], [-1.923, 3.331, 1.178], [-3.846, 6.662, 1.178], [1.923, 3.331, 1.178], [0.0, 6.662, 1.178], [0.0, 4.442, 1.963], [1.923, 1.11, 1.963], [3.846, 4.442, 1.963], [5.77, 1.11, 1.963], [0.0, 4.442, 4.318], [1.923, 1.11, 4.318], [3.846, 4.442, 4.318], [5.77, 1.11, 4.318], [1.923, 5.552, 5.104], [3.846, 2.221, 5.104], [-1.923, 5.552, 5.104], [0.0, 2.221, 5.104], [3.831, 2.249, 7.459], [1.951, 5.548, 7.457], [-1.946, 5.538, 7.457], [-0.006, 2.227, 7.49], [-0.002, 6.663, 8.122], [5.754, 3.328, 8.287], [1.909, 3.346, 8.292], [-3.84, 6.67, 8.287], [-0.001, 6.667, 10.438], [5.685, 3.35, 10.658], [1.947, 3.396, 10.663], [-3.818, 6.62, 10.657], [-0.059, 4.532, 11.397], [2.016, 1.114, 11.381], [5.712, 1.048, 11.387], [3.829, 4.461, 11.678], [-0.01, 2.224, 13.199], [-0.002, 6.668, 13.806], [3.851, 4.454, 14.971], [5.392, 2.133, 15.133], [1.233, 0.291, 15.134], [1.071, 4.272, 15.134], [0.001, 2.245, 17.038], [6.502, 0.113, 18.598], [-1.274, 4.316, 18.595], [2.428, 2.244, 18.598], [1.303, 4.518, 20.072], [-2.511, 6.602, 20.069], [5.028, 2.234, 20.069], [-0.016, 2.217, 21.705], [3.83, 4.435, 21.697], [-0.017, 6.661, 21.706], [2.51, 6.574, 23.331], [2.634, 2.202, 23.335], [-1.372, 4.495, 23.335]]}}], "notes_on_the_results": {"notes": ["the search could add or remove atoms at the chemical potentials given, as if from a reservoir, and the interface energy includes what that gained; had the two crystals been their only source, with pure elements left over, the same cells would give 1.24 J/m², or less if those elements reacted in turn"]}, "run_times": ["structure search with the learned potential PET-MAD (92 atoms): 497 s on 16 vCPUs (AMD EPYC).", "structure search with the learned potential PET-MAD (93 atoms): 605 s on 16 vCPUs (AMD EPYC).", "r²SCAN relaxation of a contact's cell in our DFT code (93 atoms): 143 s on 16 vCPUs (Intel Xeon).", "r²SCAN single point of a contact's cell in our DFT code (93 atoms): 97 s on 16 vCPUs (Intel Xeon).", "r²SCAN single point of the bulk semiconductor in our DFT code (2 atoms): 6 s on 16 vCPUs (AMD EPYC).", "r²SCAN single points of the bulk references in our DFT code, 2 runs (2 to 32 atoms): 4 to 14 s each on 16 vCPUs (AMD EPYC).", "r²SCAN single points of the bulk references in our DFT code, 2 runs (1 to 2 atoms): 4 to 14 s each on 8 vCPUs (AMD EPYC, Intel Xeon)."]}